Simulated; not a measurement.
{"formula": "Li4Ni3Sb(PO4)4", "space_group": "Pm", "property": "relaxed structure and formation energy", "method": {"name": "r²SCAN+U (U = 2.4 eV on Ni)", "program": "dft", "known_error": "On oxides and halides with a U in our tests, it missed measured formation enthalpies by 0.03 eV per atom and volumes by 1% on average. Its competing phases and elements may have used any of our builds. Put on one zero, their energies agreed within 0.13 meV per atom in nine of ten, but about one magnetic run in fifty ended in another state."}, "notes": ["The values with spin–orbit coupling rest on a further run, with no atom moved and the spins started along c. All the others leave it out.", "The hull is built from a list of measured and predicted phases of these elements, in the same method. Most of those were relaxed by a learned potential and then loosely by DFT, which in a few left the potential's cell as it was.", "The energies of the metals with a U, and of O₂, F₂ and Cl₂, each have a shift that is fitted to measured formation enthalpies.", "A label such as Li1 counts that element's sites, in the structure's order.", "In our tests on oxides of divalent Mn or Ni, the gap in r²SCAN with a U was mostly too narrow, by up to 1.8 eV.", "r²SCAN+U can choose the wrong magnetic order, or give one to a crystal that really has none."], "caution": "Some of these results are doubtful; see the notes after them.", "structure": {"cell": {"a": 4.708, "b": 6.211, "c": 10.293, "beta": 92.47}, "sites": [["Li", "2c", 0, 0.2301, 0], ["Li", "2c", 0.4752, 0.249, 0.5262], ["Ni", "1a", 0.5171, 0, 0.7834], ["Ni", "1a", 0.9127, 0, 0.3056], ["Ni", "1b", 0.0167, 0.5, 0.7363], ["Sb", "1b", 0.4663, 0.5, 0.2252], ["P", "1a", 0.0666, 0, 0.6128], ["P", "1a", 0.4309, 0, 0.0825], ["P", "1b", 0.5904, 0.5, 0.9102], ["P", "1b", 0.9132, 0.5, 0.4339], ["O", "1a", 0.1738, 0, 0.4747], ["O", "1a", 0.2982, 0, 0.9422], ["O", "1a", 0.7542, 0, 0.0924], ["O", "1a", 0.7413, 0, 0.6177], ["O", "1b", 0.234, 0.5, 0.4515], ["O", "1b", 0.2674, 0.5, 0.9069], ["O", "1b", 0.7188, 0.5, 0.0549], ["O", "1b", 0.7746, 0.5, 0.5672], ["O", "2c", 0.2069, 0.1992, 0.684], ["O", "2c", 0.2998, 0.1991, 0.1462], ["O", "2c", 0.7247, 0.3015, 0.8446], ["O", "2c", 0.7885, 0.308, 0.3507]], "relaxed_in": "r²SCAN+U (U = 2.4 eV on Ni)", "before_relaxation": {"source": "a calculated one from the Alexandria database", "space_group": "Pm", "cell": {"a": 4.764, "b": 6.214, "c": 10.449, "beta": 91.26}, "sites": [["Li", "2c", 0, 0.2342, 0], ["Li", "2c", 0.495, 0.2441, 0.5226], ["Ni", "1a", 0.5227, 0, 0.7837], ["Ni", "1a", 0.9428, 0, 0.302], ["Ni", "1b", 0.0286, 0.5, 0.7355], ["Sb", "1b", 0.4806, 0.5, 0.2274], ["P", "1a", 0.0817, 0, 0.6117], ["P", "1a", 0.4253, 0, 0.0858], ["P", "1b", 0.5957, 0.5, 0.907], ["P", "1b", 0.9189, 0.5, 0.4335], ["O", "1a", 0.1948, 0, 0.4745], ["O", "1a", 0.3013, 0, 0.9462], ["O", "1a", 0.7466, 0, 0.0949], ["O", "1a", 0.7576, 0, 0.6173], ["O", "1b", 0.2409, 0.5, 0.4389], ["O", "1b", 0.274, 0.5, 0.9052], ["O", "1b", 0.7255, 0.5, 0.0485], ["O", "1b", 0.7918, 0.5, 0.569], ["O", "2c", 0.22, 0.2002, 0.6825], ["O", "2c", 0.2899, 0.2005, 0.1507], ["O", "2c", 0.7306, 0.2995, 0.8413], ["O", "2c", 0.7888, 0.3042, 0.3563]]}}, "values": {"formation_energy_eV_per_atom": -2.142, "energy_above_hull_meV_per_atom": 113, "band_gap_eV": 0.21, "gap_is_direct": false, "least_direct_gap_eV": 0.39, "density_g_per_cm3": 3.9, "volume_Å3_per_atom": 10.74, "magnetic_order": "ferrimagnetic", "kind_of_order_is_decided_in_this_method": false, "net_moment_μB_per_formula_unit": 1.0, "formation_energy_with_spin_orbit_eV_per_atom": -2.14, "band_gap_with_spin_orbit_eV": 0.2, "dimensions_of_bonding": 3, "is_polar": true, "nearest_neighbours_Å": {"P–O": 1.51, "Ni–O": 1.97, "Li–O": 2.03, "Sb–O": 2.16}, "neighbours": {"Li1": "6 O at 2.03 to 2.33 Å [LiO₆ octahedron, uneven bonds, angles 71 to 109°]", "Li2": "6 O at 2.06 to 2.41 Å [LiO₆ octahedron, uneven bonds, angles 67 to 111°]", "Ni1 and Ni3": "6 O at 1.97 to 2.19 Å [NiO₆ octahedron, uneven bonds, angles 69 to 121°]", "Ni2": "6 O (4 at 2.06 to 2.29 and 2 at 2.79 Å) [1 more O at 3.35 Å]", "Sb": "6 O (5 at 2.16 to 2.29 and 1 at 2.62 Å)", "P1, P2, P3 and P4": "4 O at 1.51 to 1.58 Å", "O1, O2, O4, O6 and O8": "1 P at 1.52 to 1.55 Å, 1 Ni at 1.97 to 2.09 Å and 2 Li at 2.11 to 2.33 Å", "O3": "1 P at 1.52 Å, 2 Li at 2.09 Å and 1 Ni at 2.29 Å", "O5": "1 P at 1.51 Å, 2 Li at 2.06 Å and 1 Sb at 2.62 Å", "O7": "1 P at 1.58 Å, 1 Sb at 2.16 Å and 2 Li at 2.22 Å", "O9 and O11": "1 P at 1.55 to 1.57 Å, 1 Li at 2.06 to 2.12 Å and 2 Ni at 2.14 to 2.19 Å", "O10": "1 P at 1.54 Å, 1 Li at 2.03 Å, 1 Sb at 2.17 Å and 1 Ni at 2.79 Å", "O12": "1 P at 1.57 Å, 1 Ni at 2.06 Å, 1 Sb at 2.29 Å and 1 Li at 2.41 Å"}, "shortest_distances_of_other_pairs_Å": {"Li–P": 2.59, "Li–Li": 2.86, "Li–Ni": 3.06, "Li–Sb": 3.47, "Ni–Sb": 3.82, "Ni–Ni": 3.92}, "lowest_mixture_of_other_formulas": [{"formula": "LiNiPO4", "space_group": "Pnma", "share_of_atoms": 0.75, "formation_energy_eV_per_atom": -2.264, "structure_is_from": "the Materials Project"}, {"formula": "SbPO4", "space_group": "P2_1/m", "share_of_atoms": 0.143, "formation_energy_eV_per_atom": -2.124, "structure_is_from": "the Materials Project"}, {"formula": "Li3PO4", "space_group": "Pmn2_1", "share_of_atoms": 0.095, "formation_energy_eV_per_atom": -2.662, "structure_is_from": "the Materials Project"}, {"formula": "Sb", "share_of_atoms": 0.012}], "energy_above_that_mixture_meV_per_atom": 113}, "notes_on_the_results": {"notes": ["DFT reaches this structure both by itself and after a learned potential has taken the relaxation's first steps. No distortion of lower symmetry was looked for, except any that an order of spins or orbitals brings, so the crystal may be unstable against one.", "Through its 6 O, Li1 shares edges with 2 Li, 2 Ni and 2 P, and corners with 2 Ni, 2 Sb and 2 P. Through its 6 O, Li2 shares edges with 2 Li, 1 Ni, 1 Sb and 2 P, and corners with 4 Ni and 2 P. Through their 6 O, Ni1 and Ni3 each share edges with 2 Li and 1 P, and corners with 4 Li, 4 Ni (Ni–O–Ni 128 to 132°) and 4 P. Through its 6 O, Ni2 shares edges with 2 Li and 1 P, and corners with 4 Li, 4 Sb and 4 P. Through its 6 O, Sb shares edges with 2 Li and 1 P, and corners with 4 Li, 4 Ni and 4 P. Through its 4 O, each P shares edges with 2 Li, 0 to 1 Ni and 0 to 1 Sb, and corners with 2 Li, 2 to 4 Ni and 0 to 2 Sb.", "The formation energy is relative to bcc Li, Ni's fitted energy, rhombohedral Sb, black P (measured enthalpies usually start from red P or else from white P, which lies higher) and O₂'s fitted energy.", "No other structure of this formula was found to lie lower.", "The magnetic order is undecided, since the lowest states are too close to rank with confidence.", "Occupations of the d shells' natural orbitals, out of 1 for each spin, with U = 2.4 eV on Ni: Ni1, majority 1.00 × 4, 0.99 and minority 1.00 × 3, 0.13, 0.11; Ni2, majority 0.99 × 4, 0.97 and minority 0.99, 0.98 × 2, 0.94, 0.05; Ni3, majority 1.00 × 5 and minority 1.00 × 3, 0.12, 0.10.", "The electrons with a U may settle in several states, and this is the lowest that a search found in this cell.", "The band gap runs from the top of the valence bands at the zone-boundary point k = (0.5, 0.5, 0) in the minority spin to the bottom of the conduction bands at the zone-boundary point k = (0.5, 0.5, 0) in the other. The least direct gap within one spin lies at the zone-boundary point k = (0.5, 0.5, 0). Here k is in the reciprocal axes of the conventional cell.", "Spin–orbit coupling changes the gap by at most a third, and on average narrows the direct gaps by under a third of the least one, so the bands are taken not to be inverted by it."]}, "run_times": {"relaxation_and_ground_state": ["The learned potential PET-OMat, first guess at the structure, which DFT may not use (28 atoms): 16 s on 4 vCPUs (Intel Xeon).", "r²SCAN+U single point, 50 runs: from 11 s (28 atoms, 36 k-points, spin-polarised) to 2.4 min (56 atoms, 70 k-points, spin-polarised) on 16 vCPUs, summing to 34 min.", "r²SCAN+U single point, 2 runs (28 atoms, 16 k-points, spin-polarised, light settings): 28 s each on 4 vCPUs (Intel Xeon).", "r²SCAN+U search for the lowest filling of the orbitals, 4 runs (28 atoms, spin-polarised, light settings): from 70 s to 5.7 min (both of those: 12 k-points) on 4 vCPUs (Intel Xeon), summing to 17 min.", "r²SCAN+U relaxation, 2 runs (28 atoms, spin-polarised): 53 s (48 k-points, 9 steps) and 6.8 min (120 k-points, 28 steps) on 16 vCPUs (Intel Xeon).", "r²SCAN+U single point with band energies, 3 runs (28 atoms, spin-polarised): from 18 s (40 k-points, bands at 14 k-points) to 96 s (140 k-points, bands at 120 k-points) on 16 vCPUs (Intel Xeon), summing to 2.6 min.", "r²SCAN+U+SOC single point with band energies, 2 runs (28 atoms, 40 k-points): 41 s (bands at 14 k-points) and 56 s (with a search for the band edges over many further k-points) on 16 vCPUs (Intel Xeon).", "Together these used 13 vCPU-hours."]}}